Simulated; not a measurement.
{"formula": "CaCuF6", "space_group": "P-1", "property": "band gap and magnetic moments under pressure", "method": {"name": "r²SCAN, from cells of slightly less and more volume with the shape and atoms relaxed, at 0 K", "program": "our DFT code", "known_error": "In our tests of r²SCAN on nine mostly stiff crystals without moments, the gap's dE/d ln V was on average 1.0 eV from the measured one and its dE/dP 7 meV per GPa, though a soft crystal's error per GPa can be many times that, and those tests say nothing of a magnet's slopes."}, "notes": ["The remaining notes are on the crystal's structure and ground state.", "r²SCAN can choose the wrong magnetic order, or give one to a crystal that really has none."], "caution": "The crystal's structure or ground state is in some doubt; see the notes after the results.", "values": {"gap_slope_with_pressure_meV_per_GPa": 43.3, "gap_slope_with_log_volume_eV": -1.56, "least_direct_gap_slope_with_log_volume_eV": -1.23, "log_moment_slope_with_log_volume": 0.62, "hydrostatic_bulk_modulus_GPa": 36.0}, "structure": {"cell": {"a": 4.408, "b": 5.043, "c": 5.298, "alpha": 96.17, "beta": 113.47, "gamma": 105.85}, "sites": [["Ca", "1a", 0, 0, 0], ["Cu", "1g", 0, 0.5, 0.5], ["F", "2i", 0.1262, 0.6838, 0.2642], ["F", "2i", 0.2224, 0.2672, 0.4718], ["F", "2i", 0.3914, 0.7631, 0.83]], "relaxed_in": "r²SCAN", "starting_structure": "a calculated one from the Alexandria database"}, "ground_state": {"method": "r²SCAN", "program": "our DFT code", "energy_above_hull_meV_per_atom": 60, "band_gap_eV": 0.59, "magnetic_order": "antiferromagnetic"}, "repeats": [{"of": "a calculation under pressure", "report": ["This is VASP's calculation of the response to pressure, in r²SCAN, after the crystal was relaxed again.", "Under pressure: with 2% less and more volume (steps of 0.02 in ln V), and the shape and atoms relaxed, in the same magnetic order, the pressure changes by +0.87 and −0.76 GPa, which is a bulk modulus of 40.9 GPa.", "The r²SCAN gap changes by +23 meV when squeezed and by −19 meV when stretched, so dE/d ln V is −1.07 eV and dE/dP is 26.2 meV per GPa.", "The least direct gap changes by +16 meV when squeezed and by −13 meV when stretched, so its dE/d ln V is −0.73 eV and its dE/dP is 17.8 meV per GPa.", "The integral of the spin density's size, which is 0.15 μB per atom, changes by −1.14% when squeezed and by +0.99% when stretched, so d ln m/d ln V is 0.53.", "To allow for noise, this repeat takes a kink 1.5 times as large as a first run would. It may leave a strained cell's shape less fully relaxed, and doesn't refine its search for the band edges."], "run_times": {"this_calculation": ["The learned potential PET-OMat, finite-difference Hessian to precondition DFT's relaxation, 16 runs (16 atoms): 9 to 20 s each on 4 vCPUs, summing to 3.1 min."]}}], "notes_on_the_results": {"notes": ["With 2% less and more volume (steps of 0.02 in ln V), and the shape and atoms relaxed, in the same magnetic order, the pressure changes by +0.87 and −0.57 GPa, which is a bulk modulus of 36.0 GPa. Each 1% of volume changes a by 0.77%, b by 0.74% and c by 0.15%, and the angles too.", "The r²SCAN gap changes by +35 meV when squeezed and by −27 meV when stretched, so dE/d ln V is −1.56 eV and dE/dP is 43.3 meV per GPa.", "The least direct gap changes by +27 meV when squeezed and by −22 meV when stretched, so its dE/d ln V is −1.23 eV and its dE/dP is 34.0 meV per GPa.", "The integral of the spin density's size, which is 0.15 μB per atom, changes by −1.30% when squeezed and by +1.16% when stretched, so d ln m/d ln V is 0.62.", "The remaining notes are on the crystal's structure and ground state.", "The crystal's relaxation began in space group R-3 with 8 atoms in the primitive cell, and didn't keep that symmetry.", "Without a U, the gap in r²SCAN of a compound with moments on an open d shell can be several times too narrow."]}, "run_times": {"this_property": ["Our DFT code, r²SCAN relaxation in a fixed cell, 11 runs (16 atoms, 240 k-points, spin-polarised): from 51 s (4 steps) to 69 s (5 steps) on 16 vCPUs (AMD EPYC), summing to 11 min.", "Our DFT code, r²SCAN single point with band energies, 3 runs (16 atoms, 240 k-points, spin-polarised): from 28 s (bands at 96 k-points) to 34 s (bands at 95 k-points) on 16 vCPUs (AMD EPYC), summing to 90 s.", "Together these used 3.3 vCPU-hours."]}}